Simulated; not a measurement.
{"formula": "SrCa3Te4", "space_group": "Cmmm", "property": "electric field gradients and quadrupole couplings", "method": {"name": "r²SCAN+rVV10", "program": "dft", "known_error": "In our tests on 74 crystals, 83 quadrupole couplings of various elements lay typically 10% from the measured ones, and within 25% four times in five, though small ones can be far off."}, "notes": ["The gradients are for atoms at rest. Vzz is the tensor's principal value of largest size. A coupling is the size of eQVzz/h, for the isotope's tabulated quadrupole moment Q (Stone, IAEA, INDC(NDS)-0833, 2021). A site's number counts its element's sites in the structure's order.", "Spin–orbit coupling is left out, which can move the gradients at and beside Te. In our tests it moved some heavy elements' by next to nothing, and Bi's in Bi₂Se₃ by over half.", "The remaining notes are on the crystal's structure and ground state.", "The gap in r²SCAN+rVV10 is typically 20 to 30% too narrow, by our tests.", "With spin–orbit coupling a gap in r²SCAN+rVV10 is usually too narrow, so it needn't be nearer the real one than the gap without."], "caution": "Some of these results are doubtful; see the notes after them.", "values": {"sites": {"Sr": {"Vzz_1e21_V_per_m2": -0.2, "asymmetry": 0.84, "isotope": "87Sr", "quadrupole_coupling_size_MHz": 1.48, "highest_NQR_line_MHz": 0.233}, "Ca1": {"Vzz_1e21_V_per_m2": -0.088, "asymmetry": 0.64, "Vzz_axis": "along c", "isotope": "43Ca", "quadrupole_coupling_size_MHz": 0.086, "highest_NQR_line_MHz": 0.018}, "Ca2": {"Vzz_1e21_V_per_m2": -0.103, "asymmetry": 0.78, "Vzz_axis": "at 41° to its shortest bond (to Te)", "isotope": "43Ca", "quadrupole_coupling_size_MHz": 0.101, "highest_NQR_line_MHz": 0.02}, "Te1": {"Vzz_1e21_V_per_m2": 3.8, "asymmetry": 0.04}, "Te2": {"Vzz_1e21_V_per_m2": -3.81, "asymmetry": 0.01}}}, "structure": {"cell": {"a": 9.095, "b": 12.858, "c": 4.545}, "sites": [["Sr", "2a", 0, 0, 0], ["Ca", "2b", 0.5, 0, 0], ["Ca", "4f", 0.25, 0.25, 0.5], ["Te", "4h", 0.2586, 0, 0.5], ["Te", "4i", 0, 0.2543, 0]], "relaxed_in": "r²SCAN+rVV10", "starting_structure": "a calculated one from the Alexandria database"}, "ground_state": {"method": "r²SCAN+rVV10", "program": "dft", "energy_above_hull_meV_per_atom": 9, "magnetic_order": "none"}, "notes_on_the_results": {"notes": ["Where the asymmetry is near 1, Vzz's sign and axis say little."]}, "run_times": {"this_property": ["r²SCAN+rVV10 single point with electric field gradients (8 atoms, 128 k-points): 18 s on 4 vCPUs (AMD EPYC)."]}}